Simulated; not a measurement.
{"formula": "K4Al2Nb11O20F", "space_group": "I4/mmm", "property": "effective masses", "method": {"name": "r²SCAN without spin–orbit coupling or phonons, as the bare bands' conductivity masses, averaged over each edge's carriers at 300 K", "program": "The DFT code and BoltzTraP2 26.3.1"}, "notes": ["A carrier's mass is the harmonic mean over directions.", "The distance to the next band is the least at one k-point, among the states within 0.1 eV of the edge.", "Coordinates of k are in the reciprocal axes of the conventional cell."], "caution": "Some of these results are doubtful; see the notes after them.", "values": {"electron_mass_mₑ": 4.1, "electron_masses_by_direction_mₑ": {"in the ab plane": 4.3, "along c": 3.7}, "electron_density_of_states_mass_mₑ": 7.4, "effective_density_of_conduction_states_at_300_K_per_cm3": 5.1e+20, "conduction_bottom_at": "zone-boundary point k = (0.5, 0.5, 0)", "distance_to_the_next_conduction_band_eV": 0.01, "hole_mass_mₑ": 4.1, "hole_masses_by_direction_mₑ": {"in the ab plane": 3.9, "along c": 4.5}, "hole_density_of_states_mass_mₑ": 7.5, "effective_density_of_valence_states_at_300_K_per_cm3": 5.2e+20, "valence_top_at": "near k = (0.41, 0, 0)", "distance_to_the_next_valence_band_eV": 0.0}, "structure": {"cell": {"a": 8.799, "c": 12.672}, "sites": [["K", "8i", 0.3082, 0, 0], ["Al", "4d", 0, 0.5, 0.25], ["Nb", "2b", 0, 0, 0.5], ["Nb", "4e", 0, 0, 0.1844], ["Nb", "16m", 0.1616, 0.1616, 0.3377], ["O", "8h", 0.3299, 0.3299, 0], ["O", "16m", 0.1655, 0.1655, 0.1748], ["O", "16n", 0, 0.339, 0.3342], ["F", "2a", 0, 0, 0]], "relaxed_in": "r²SCAN", "starting_structure": "a calculated one from the Materials Project"}, "ground_state": {"method": "r²SCAN", "program": "dft", "energy_above_hull_meV_per_atom": 0, "magnetic_order": "none"}, "notes_on_the_results": {"notes": ["The remaining notes are on the crystal's structure and ground state.", "At its size, the gap in r²SCAN is typically 20 to 40% too narrow, by our tests, and can be under half the real one."], "on_the_method": {"known_error": "We have no test on bands as narrow as its electrons' and holes', whose masses depend strongly on the functional, and whose real carriers often hop as small polarons."}}, "run_times": {"this_property": ["r²SCAN single point with band energies, 7 runs (38 atoms, 75 k-points): from 12 s (bands at 1 k-point) to 1.8 min (bands at 320 k-points) on 16 vCPUs (AMD EPYC), summing to 6.0 min.", "BoltzTraP2, band interpolation and Boltzmann transport (38 atoms, 7 bands, 370 irreducible k-points): 8 s on 4 vCPUs (Intel Xeon).", "Together these used 97 vCPU-minutes."]}}